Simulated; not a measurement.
{"formula": "C16H12N2O4S", "space_group": "P-1", "property": "effective masses", "method": {"name": "r²SCAN+rVV10 without spin–orbit coupling or phonons, as the bare bands' conductivity masses, averaged over each edge's carriers at 300 K", "program": "The DFT code and BoltzTraP2 26.3.1"}, "notes": ["A carrier's mass is the harmonic mean over directions.", "The distance to the next band is the least at one k-point, among the states within 0.1 eV of the edge.", "A density-of-states mass gives the effective density of states at 300 K, and can lie under the conductivity mass where a band isn't parabolic.", "Coordinates of k are in the reciprocal axes of the conventional cell.", "The remaining notes are on the crystal's structure and ground state.", "In a crystal of molecules, the gap in r²SCAN+rVV10 was typically 35 to 45% narrower than by G₀W₀ in our tests."], "caution": "Some of these results are doubtful; see the notes after them.", "values": {"electron_mass_mₑ": 2.2, "electron_masses_by_direction_mₑ": {"at 14° from [1−11]": 1.4, "at 10° from [011]": 2.5, "at 26° from the normal to the bc plane": 3.8}, "electron_density_of_states_mass_mₑ": 2.0, "effective_density_of_conduction_states_at_300_K_per_cm3": 7.2e+19, "conduction_bottom_at": "zone-boundary point k = (0, 0, 0.5)", "distance_to_the_next_conduction_band_eV": 0.18, "hole_mass_mₑ": 4.5, "hole_masses_by_direction_mₑ": {"at 4° from [01−1]": 3.3, "at 12° from [111]": 4.6, "at 8° from a": 6.7}, "hole_density_of_states_mass_mₑ": 3.6, "effective_density_of_valence_states_at_300_K_per_cm3": 1.7e+20, "valence_top_at": "zone-boundary point k = (−0.5, 0.5, 0.5)", "distance_to_the_next_valence_band_eV": 0.03}, "structure": {"cell": {"a": 4.787, "b": 11.511, "c": 13.267, "alpha": 106.44, "beta": 99.32, "gamma": 99.31}, "sites": [["C", "2i", 0.039, 0.1986, 0.1993], ["C", "2i", 0.0425, 0.2488, 0.8666], ["C", "2i", 0.108, 0.2156, 0.7608], ["C", "2i", 0.1372, 0.6628, 0.1046], ["C", "2i", 0.1526, 0.1622, 0.291], ["C", "2i", 0.156, 0.1929, 0.9425], ["C", "2i", 0.1852, 0.6489, 0.2881], ["C", "2i", 0.2319, 0.1271, 0.4671], ["C", "2i", 0.2451, 0.6092, 0.1862], ["C", "2i", 0.2913, 0.6024, 0.3691], ["C", "2i", 0.3222, 0.077, 0.2957], ["C", "2i", 0.3192, 0.0927, 0.92], ["C", "2i", 0.3652, 0.0564, 0.396], ["C", "2i", 0.4197, 0.5224, 0.166], ["C", "2i", 0.4706, 0.5234, 0.7539], ["C", "2i", 0.4634, 0.5165, 0.3475], ["H", "2i", 0.026, 0.7024, 0.9481], ["H", "2i", 0.2313, 0.1327, 0.5499], ["H", "2i", 0.2481, 0.0356, 0.8362], ["H", "2i", 0.2409, 0.6356, 0.4474], ["H", "2i", 0.2896, 0.0375, 0.9736], ["H", "2i", 0.3307, 0.5885, 0.7689], ["H", "2i", 0.4203, 0.1963, 0.1442], ["H", "2i", 0.4044, 0.0281, 0.2285], ["H", "2i", 0.4495, 0.5193, 0.5896], ["H", "2i", 0.4701, 0.4933, 0.0871], ["H", "2i", 0.4495, 0.8668, 0.0658], ["H", "2i", 0.4891, -0.0087, 0.4135], ["O", "2i", 0.0221, 0.7353, 0.3137], ["O", "2i", 0.1915, 0.7663, 0.8128], ["O", "2i", 0.206, 0.633, 0.0148], ["O", "2i", 0.2669, 0.1478, 0.7281], ["N", "2i", 0.105, 0.232, 0.0401], ["N", "2i", 0.2003, 0.1876, 0.1222], ["S", "2i", 0.0488, 0.2166, 0.4109]], "relaxed_in": "r²SCAN+rVV10", "starting_structure": "a measured one from the Crystallography Open Database"}, "ground_state": {"method": "r²SCAN+rVV10", "program": "dft", "energy_above_hull_meV_per_atom": 248, "magnetic_order": "none"}, "notes_on_the_results": {"on_the_method": {"known_error": "We have no test on crystals of molecules or on bands as narrow as its holes', whose masses depend strongly on the functional, and whose real carriers often hop as small polarons."}}, "run_times": {"this_property": ["r²SCAN+rVV10 single point with band energies, 5 runs (70 atoms, 16 k-points): from 28 s (bands at 111 k-points) to 1.8 min (bands at 320 k-points) on 16 vCPUs, summing to 4.5 min.", "BoltzTraP2, band interpolation and Boltzmann transport (70 atoms, 8 bands, 415 irreducible k-points): 4 s on 4 vCPUs (AMD EPYC).", "Together these used 72 vCPU-minutes."]}}